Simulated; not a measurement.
{"formula": "CsPbPSe4", "space_group": "Pnma", "property": "surface energy and band edges", "of": {"face": "(1 0 0)", "termination": "Cs, with Se at 0.89 Å beneath it as cut"}, "method": {"name": "r²SCAN+rVV10 on a slab, with HSE06 for the band edges that are marked so", "program": "dft", "known_error": "In our tests on ten faces, ionisation energies were on average 0.4 eV off in HSE06 and 0.8 in r²SCAN, and up to 1.1 and 1.7 too low (MgO), and seven faces' affinities 0.3 and 0.4 eV off on average, and up to 0.9 and 1.2; the surface energy is untested."}, "notes": ["The cut breaks 16.8 Cs–Se (3.69 to 4.25 Å) bonds per nm², for the two new faces together.", "The slab is bare and stoichiometric. A learned potential (PET-OMat) chose its cut and starting positions, from which r²SCAN+rVV10 relaxed it, with its middle held. A reconstruction may have been missed.", "The remaining notes are on the crystal's structure and ground state.", "With spin–orbit coupling a gap in r²SCAN+rVV10 is usually too narrow, so it needn't be nearer the real one than the gap without."], "caution": "Some of these results are doubtful; see the notes after them.", "values": {"surface_energy_J_per_m2": null, "ionisation_energy_eV": 3.8, "electron_affinity_eV": 1.89, "ionisation_energy_hse06_eV": 4.05, "electron_affinity_hse06_eV": 1.69, "gap_at_face_eV": 1.91, "tensile_surface_stress_averaged_over_directions_N_per_m": 0.1, "outer_atoms_move_out_from_slab_middle_A": {"Cs": -0.16}}, "structure": {"cell": {"a": 18.29, "b": 7.077, "c": 6.723}, "sites": [["Cs", "4c", 0.2116, 0.25, 0.0106], ["Pb", "4c", 0.4798, 0.25, 0.7861], ["P", "4c", 0.4077, 0.25, 0.2789], ["Se", "4c", 0.0251, 0.25, 0.1444], ["Se", "4c", 0.3372, 0.25, 0.5432], ["Se", "8d", 0.114, 0.499, 0.5921]], "relaxed_in": "r²SCAN+rVV10", "starting_structure": "a calculated one from the Materials Project", "slab": {"atoms": 56, "thickness_A": 36.6, "surface_cell": {"a": 6.72, "b": 7.08, "gamma": 90.0}}}, "ground_state": {"method": "r²SCAN+rVV10", "program": "dft", "energy_above_hull_meV_per_atom": 0, "magnetic_order": "none"}, "notes_on_the_results": {"notes": ["Relaxed in a learned potential, the crystal would itself distort in this face's cell. That may have lowered the surface energy by up to 0.03 J/m², so it isn't given as a value. The slab's free planes may have distorted too, so its other values are less sure.", "The values leave out spin–orbit coupling, which takes the crystal's gap from 1.91 to 1.77 eV, and can move both band edges.", "The remaining notes are on the crystal's structure and ground state.", "The ground state's band edges weren't searched for again with spin–orbit coupling, so its gap with that may be too wide.", "Spin–orbit coupling narrows the gap in r²SCAN+rVV10 little, if at all. In our tests on such compounds of Pb, Bi or Po, that gap was typically 20 to 30% narrower than HSE06's, which may itself be too wide."]}, "run_times": {"this_property": ["The learned potential PET-OMat, first guess at the structure, which DFT may not use (28 atoms): 16 s on 4 vCPUs (AMD EPYC).", "The learned potential PET-OMat, screening and relaxations of candidate slabs, 4 runs: from 92 s (at most 128 atoms, 1 face) to 13 min (at most 128 atoms, 14 faces) on 16 vCPUs (AMD EPYC), summing to 21 min.", "r²SCAN+rVV10 relaxation in a fixed cell, 6 runs (cell with vacuum): from 32 s (56 atoms, 3 k-points, 7 steps) to 2.1 min (56 atoms, 9 k-points, 5 steps) on 16 vCPUs, summing to 8.2 min.", "r²SCAN+rVV10 single point, 3 runs (28 atoms): from 35 s (4 k-points, cell with vacuum) to 48 s (9 k-points, cell with vacuum) on 4 vCPUs (Intel Xeon), summing to 2.0 min.", "r²SCAN+rVV10 single point, 8 runs: from 14 s (28 atoms, 24 k-points) to 2.2 min (84 atoms, 6 k-points, cell with vacuum) on 16 vCPUs (Intel Xeon), summing to 7.8 min.", "r²SCAN+rVV10 single point with band energies, 3 runs (cell with vacuum): from 2.8 min (56 atoms, 9 k-points, bands at 16 k-points) to 4.9 min (84 atoms, 6 k-points, bands at 10 k-points) on 16 vCPUs (Intel Xeon), summing to 12 min.", "r²SCAN+rVV10 single point with band energies, 2 runs (28 atoms, 12 k-points, bands at 1 k-point): 27 to 28 s each on 4 vCPUs (Intel Xeon).", "HSE06 single point with band energies (28 atoms, 12 k-points, bands at 3 k-points): 67 s on 32 vCPUs (Intel Xeon).", "HSE06 single point, 2 runs (cell with vacuum): 81 s (28 atoms, 4 k-points) and 4.0 min (56 atoms, 2 k-points) on 16 vCPUs (Intel Xeon).", "Together these used 15 vCPU-hours.", "These runs were for 3 cuts of its faces together."]}}